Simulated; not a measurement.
{"formula": "CdZn3Se4", "space_group": "P-4m2", "property": "point defect", "of": {"defect": "Se on Cd's site"}, "method": {"name": "HSE06 supercell at one k-point, with the atoms held where r²SCAN+rVV10 left them after a search in PBEsol, and corrected for its size", "program": "VASP 6.6.1, with our DFT code for the band gap and the permittivities, and pydefect 0.10.1 for the correction", "known_error": "This sort of defect wasn't checked systematically, but donors' levels deeper than 0.1 eV were 0.3 eV from measured ones on average, and anion vacancies' 0.5 eV."}, "notes": ["Charges from +4 to −2 were calculated, in a supercell of 64 atoms whose images lie 11.5 Å apart. There, at one mean-value k-point, away from Γ, VASP relaxed 25 defect structures with PBEsol, and then, with r²SCAN+rVV10, the best at each charge that the defect held. A relaxation stops, often at its first step in the second functional, once it is predicted to gain under 4 meV more in the first or 8 meV in the second, and that gain is counted. One that runs out of steps may have up to 50 meV left. The size correction (after Kumagai and Oba) uses a static permittivity of 9.5 to 9.6 by axis.", "The remaining notes are on the crystal's structure and ground state.", "The gap in r²SCAN+rVV10 is typically 20 to 30% too narrow, by our tests."], "caution": "Some of these results are doubtful; see the notes after them.", "structure": {"cell": {"a": 4.051, "c": 11.604}, "sites": [["Cd", "1a", 0, 0, 0], ["Zn", "1d", 0, 0, 0.5], ["Zn", "2f", 0.5, 0.5, 0.2616], ["Se", "2g", 0, 0.5, 0.1432], ["Se", "2g", 0, 0.5, 0.6192]], "relaxed_in": "r²SCAN+rVV10", "starting_structure": "a calculated one from the Alexandria database"}, "values": {"host_band_gap_eV": 2.11, "stable_charges": [2, 1, 0, -2], "further_charges_may_be_stable": true, "transition_levels": [{"charges": "+2/+1", "above_valence_band_eV": 0.02, "below_conduction_band_eV": 2.08}, {"charges": "+1/0", "above_valence_band_eV": 0.44, "below_conduction_band_eV": 1.67}, {"charges": "0/-2", "above_valence_band_eV": 1.76, "below_conduction_band_eV": 0.35}]}, "ground_state": {"method": "r²SCAN+rVV10", "program": "our DFT code", "energy_above_hull_meV_per_atom": 10, "magnetic_order": "none"}, "notes_on_the_results": {"notes": ["VASP then ran HSE06 on five of the defect's structures and on the perfect cell, with the atoms held. Those are the states that were stable in r²SCAN or might become so, and the hybrid hasn't tested any other charge. The valence-band top is the perfect cell's highest level, moved by r²SCAN's step from its k-point to the true top, and the gap of 2.1 eV is HSE06's by our DFT code.", "As the Fermi level rises through the gap, the defect's charge goes from +2 to +1, then 0, then −2. (+2/+1) lies 0.02 eV above the valence-band top and 2.08 eV below the conduction-band bottom. (+1/0) lies 0.44 eV above the valence-band top and 1.67 eV below the conduction-band bottom. (0/−2) lies 1.76 eV above the valence-band top and 0.35 eV below the conduction-band bottom. It takes more than one electron at once, but there the charge −1 lies 0.00 eV higher, so near that a negative U isn't shown.", "Counting from the valence-band top, the study from r²SCAN+rVV10's energies, in the same gap, has (+2/+1) at 0.03 eV; (+1/0) at 0.48 eV; (0/−1) at 1.61 eV; (−1/−2) at 1.70 eV.", "At a charge of +2, it has 4 Se at 2.49 to 2.65 Å, where Cd had 4 Se at 2.62 Å. At a charge of +1, with one unpaired electron and 82% of the atoms' spin on two Se, it has 4 Se at 2.51 to 3.06 Å, where Cd had 4 Se at 2.62 Å, and lies 0.6 Å off the site. At a charge of 0, it has 3 Se at 2.49 to 2.74 Å, where Cd had 4 Se at 2.62 Å (of which 1 Se is now 3.33 Å away), and lies 0.9 Å off the site. At a charge of −2, it has 2 Se at 2.46 to 2.79 Å and 1 Cd at 2.66 Å, where Cd had 4 Se at 2.62 Å (of which 2 Se are now 3.40 Å away), and lies 1.5 Å off the site, and one Se atom has moved 0.8 Å away from the defect's site.", "That near the valence-band top, and at so high a charge, (+2/+1) may not lie in the gap at all, given the error of the correction for the cell's size.", "Places off the site weren't searched at a charge of +4, and so small an ion may lie lower at one. Only the nearest neighbours are listed, so longer bonds may be left out."]}, "run_times": {"this_property": ["Our DFT code, r²SCAN single point, 2 runs (8 atoms): 9 s (50 k-points) and 14 s (196 k-points) on 4 vCPUs (AMD EPYC).", "Our DFT code, r²SCAN single point with band energies, 3 runs (8 atoms): from 7 s (50 k-points, bands at 3 k-points) to 16 s (50 k-points, bands at 58 k-points) on 4 vCPUs (AMD EPYC), summing to 33 s.", "Our DFT code, HSE06 single point (8 atoms, 50 k-points): 25 s on 16 vCPUs (AMD EPYC).", "Our DFT code, r²SCAN DFPT Γ-point phonons, permittivity and Born charges with their ground state (8 atoms, 100 k-points, 324-point k-mesh for the density and further k-points of its own for the field's response): 54 s on 16 vCPUs (AMD EPYC).", "pydefect, finite-size charge corrections, 27 runs: 2 to 3 s each on 4 vCPUs, summing to 63 s.", "Its runs, timed or not, include those on the perfect crystal, and the semilocal search for the defect's structures."]}}